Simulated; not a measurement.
{"step": "ScCp2Cl* + Al(CH3)2* → ScCp2* + Al(CH3)2Cl*", "abbreviations": {"Cp": "cyclopentadienyl, C5H5"}, "face": "Al₃Sc(111)", "about": "Part of a network of reactions for the thermal atomic layer deposition of Al3Sc on itself. The slab was cut from the crystal at rev-vdW-DF2's lattice (a = 4.094 Å), and is 7.3 Å thick, with its lowest 50% of atoms held and Al and Sc outermost. In rev-vdW-DF2 it had the lowest surface energy of 9 endings of 5 low-index faces that aren't polar, each in its smallest cell, at chemical potentials midway between those of the film's equilibria with its two neighbouring solids. In rev-vdW-DF2's tests of this slab with Cl, CO and an adatom, a finer k-mesh than the energies' moved an energy of adsorption by up to 0.03 eV (2.3%), a wider cell (where the site was the same) by 0.04 eV (2.8%), and more held layers by 0.11 eV (7.6%), where the percentages are of those energies' mean size.", "method": "Plane-wave PAW DFT in our DFT code. rev-vdW-DF2 made the structures and vibrations, from starts that learned potentials proposed, and r²SCAN+rVV10, optB88-vdW and RPBE are single points on those structures. optB88-vdW is close kin to rev-vdW-DF2, so their agreement shows little, and RPBE has no dispersion, so it binds large fragments too weakly. A star marks what is adsorbed. Each fragment is alone in its cell on a clean face, where a film that grows is crowded and rough. Energies are electronic, with no zero-point energy unless they say so. The slab is Al84Sc28, with its lowest 56 atoms held, in a cell of 2.03 nm² by 27.5 Å, with a dipole correction. Its k-mesh is 2×2 shifted for structures and 2×2 shifted for energies, which are extrapolated from a Gaussian smearing of 0.2 eV. Each energy had a search for lower electronic states. rev-vdW-DF2's also tested for a magnet, and the other methods have spin only where it found one. Wavenumbers are with the slab held still, so by the reduced mass the stretch of a bond to one of its atoms is too low, by up to about half where that atom is much the lighter. Reactants and products are each at their lowest found, and apart, from runs that aren't among those timed here. For a metal complex that any cycle doses, a whole silane, H2, O2, O3 and N2O, that is only among the forms in which it lands from the gas. Atoms count as bonded within 1.22 times the sum of their covalent radii plus 0.1 Å, and hollows of different stacking aren't told apart.", "search": "The learned potential PET-MAD began 18 scans and 40 guesses with the bonds half made, and refined the lowest, which it also tried at 24 other places. Another learned potential climbed from 32 copies of the lowest tops. DFT tried 4 of the lowest paths, and a lower one may exist. Moves between sites and conformers are taken to be faster than the step. One calculator jumped between all these structures, which is the likely cause of any warning on its trajectory's energy.", "known_errors": ["Against 15 barriers of small molecules on Ru, Rh, Ir and NiAl, derived from measurements (three are those of functionals that match molecular beams, one of them RPBE), the mean absolute error was 0.41 eV (46% of the mean size) in rev-vdW-DF2, 0.50 (55%) in r²SCAN+rVV10, 0.35 (39%) in optB88-vdW and 0.16 (18%) in RPBE. On average rev-vdW-DF2 put the 7 from the gas 0.56 eV (77%) too low, the 5 splittings on the surface 0.29 eV (31%) too low and the 3 recombinations 0.28 eV (22%) too high. In rev-vdW-DF2, 29 differences between them of over 0.2 eV (0.87 on average) were 58% off, and 86% had the right sign. So rev-vdW-DF2 missed our pass mark (0.2 eV and 25%, with differences under 50% off and 85% right in sign). RPBE met it. Trends between faces are barely tested. No measured case had a halogen, a precursor or a large ligand, or was on Mo or a silicide.", "In all 26 whole reactions that were checked against tabulated enthalpies (of metal halides, carbonyls and RuO₄), all four methods put the way from the gaseous precursor to the film too far uphill, by a mean 1.6 to 1.9 eV a molecule (47% to 57% of the mean size). Their spread doesn't show this error, and how it's shared among the steps is unknown.", "A random 162 steps were searched again on PET-MAD alone, about three times as hard and from another seed. In rev-vdW-DF2 its top was over 0.1 eV lower (about 14% of a typical barrier) in 24, and that much higher in 11. Only 10 of the lower ones were converged saddles that lead to the products, and those were at most 0.5 eV lower.", "As a test of the program alone, VASP made r²SCAN+rVV10 single points on the same structures for 1099 steps of smaller fragments without spin. Its barriers differed from our DFT code's by a mean 0.004 eV (0.6% of their mean size), and by at most 0.03."], "outcome": "The top is a saddle that was converged on DFT's forces, with a negative curvature along its mode. DFT relaxations from its two sides gave the structures before and after it. Those could stop at 0.05 eV/Å, so either may be a shelf and no true minimum. It's the highest point of a path of several stages, not all of which DFT followed.", "top_above_the_reactants_eV": {"rev-vdW-DF2": 0.49, "r²SCAN+rVV10": 0.52, "optB88-vdW": 0.5, "RPBE": 0.69, "range": "0.20 eV, 36% of their mean size (0.03 eV without RPBE)"}, "reaction_energy_eV": {"rev-vdW-DF2": 0.15, "r²SCAN+rVV10": 0.2, "optB88-vdW": 0.22, "RPBE": 0.52, "range": "0.37 eV, 136% of their mean size (0.07 eV without RPBE)", "signs": "agree"}, "rates": {"about": "By transition-state theory, at kT/h over the highest in free energy of the top and the two sides, with no tunnelling, diffusion or count of equivalent paths. Where two fragments meet, a constant is per site, and is to be multiplied by both coverages. The adsorbate's atoms vibrate harmonically on a rigid slab, with imaginary modes and those under 50 cm⁻¹ raised to that, which understates the entropy of what is loosely bound.", "°C": [200, 300, 400], "forward": {"rev-vdW-DF2_zero_point_change_to_the_top_eV": -0.02, "rev-vdW-DF2_prefactor_over_the_top_at_300_°C_per_s": "1.2e+12", "log10_rate_constant_per_s": {"rev-vdW-DF2": [7.1, 8.0, 8.6], "r²SCAN+rVV10": [6.8, 7.7, 8.4], "optB88-vdW": [7.0, 7.9, 8.5], "RPBE": [4.9, 6.2, 7.1], "range": [2.2, 1.8, 1.5], "range_without_RPBE": [0.3, 0.3, 0.2]}}, "backward": {"rev-vdW-DF2_zero_point_change_to_the_top_eV": 0.02, "rev-vdW-DF2_prefactor_over_the_top_at_300_°C_per_s": "1.7e+12", "log10_rate_constant_per_s": {"rev-vdW-DF2": [8.5, 9.1, 9.6], "r²SCAN+rVV10": [8.7, 9.3, 9.7], "optB88-vdW": [9.1, 9.6, 10.0], "RPBE": [10.2, 10.5, 10.8], "range": [1.7, 1.4, 1.2], "range_without_RPBE": [0.6, 0.5, 0.4]}}}, "in_rev-vdW-DF2": {"apart": {"ScCp2Cl*": "Cl to 1 Sc", "Al(CH3)2*": "Al to 2 Al and 1 Sc; C to 1 Sc", "Al(CH3)2Cl*": "Al to 2 Al and 1 Sc; Cl to 1 Sc", "ScCp2*": "Sc to 3 Al and 1 Sc; C to 1 Sc (×5)"}, "along_the_path": {"before": {"eV_against_the_top_on_the_structures_mesh": -0.29, "parting_Sc1–Cl22_Å": 2.59, "forming_Cl22–Al23_Å": 2.36, "bonded": "Sc to 1 Al; C to 1 Sc (×2); H to 1 Sc (×2); Al to 2 Al and 1 Sc"}, "top": {"eV_against_the_top_on_the_structures_mesh": 0.0, "parting_Sc1–Cl22_Å": 3.96, "forming_Cl22–Al23_Å": 2.26, "bonded": "Sc to 2 Al and 1 Sc; C to 1 Sc (×2); H to 1 Sc (×2); Al to 2 Al and 1 Sc"}, "after": {"eV_against_the_top_on_the_structures_mesh": -0.02, "parting_Sc1–Cl22_Å": 4.44, "forming_Cl22–Al23_Å": 2.32, "bonded": "Sc to 2 Al and 1 Sc; C to 1 Sc (×2); H to 1 Sc; Cl to 1 Al; Al to 2 Al and 1 Sc"}}, "at_the_top": {"bonds_to_the_slab_Å": {"Sc1–Al(s)": [3.23, 3.32], "Sc1–Sc(s)": [3.64], "C12–Sc(s)": [2.73], "H13–Sc(s)": [2.17], "Al23–Al(s)": [2.81, 3.0], "Al23–Sc(s)": [2.99], "C24–Sc(s)": [2.71], "H25–Sc(s)": [2.29]}, "own_bonds_Å": {"Sc1–C2": 2.49, "Sc1–C4": 2.5, "C2–C4": 1.42, "Sc1–C6": 2.49, "C4–C6": 1.42, "Sc1–C8": 2.47, "C6–C8": 1.42, "Sc1–C10": 2.49, "C2–C10": 1.41, "C8–C10": 1.42, "Sc1–C12": 2.49, "Sc1–C14": 2.49, "C12–C14": 1.42, "Sc1–C16": 2.46, "C14–C16": 1.41, "Sc1–C18": 2.48, "C16–C18": 1.43, "Sc1–C20": 2.51, "C12–C20": 1.43, "C18–C20": 1.41, "Cl22–Al23": 2.26, "Al23–C24": 2.01, "Al23–C28": 1.98}, "bader_charge_e": -0.17, "bader_charges_e": {"Sc1": 1.59, "C2": -0.15, "C4": -0.17, "C6": -0.16, "C8": -0.16, "C10": -0.12, "C12": -0.28, "C14": -0.14, "C16": -0.15, "C18": -0.12, "C20": -0.14, "Cl22": -0.85, "Al23": 1.83, "C24": -0.76, "C28": -0.69}, "work_function_eV": {"clean": 4.43, "with_it": 4.05}, "d_band_centre_of_the_bonded_atoms_when_clean_eV": 1.96, "largest_move_of_a_slab_atom_Å": 0.17, "wavenumbers_cm-1": "22i 35 41 47 49 65 74 77 81 92 101 111 115 142 156 162 168 172 185 232 246 248 250 288 324 336 370 526 582 590 591 594 597 597 630 659 690 729 760 768 791 797 820 824 828 829 845 850 890 891 931 978 995 1013 1029 1040 1045 1060 1062 1125 1128 1160 1218 1222 1244 1341 1342 1352 1362 1366 1391 1398 1404 1415 1421 1426 1429 2792 2808 2916 2928 2989 2993 3005 3096 3116 3116 3121 3130 3134 3136 3148 3152", "structure_Å": "Sc1 0.00 0.00 2.94; C2 -0.08 -2.09 4.29; H3 -1.05 -2.54 4.51; C4 0.72 -2.39 3.16; H5 0.50 -3.14 2.41; C6 1.90 -1.59 3.24; H7 2.74 -1.61 2.55; C8 1.81 -0.80 4.42; H9 2.56 -0.09 4.76; C10 0.60 -1.14 5.07; H11 0.25 -0.72 6.02; C12 -0.91 2.29 2.63; H13 -1.11 2.99 1.79; C14 -1.92 1.54 3.29; H15 -2.89 1.27 2.88; C16 -1.43 1.17 4.56; H17 -1.95 0.57 5.30; C18 -0.13 1.74 4.71; H19 0.51 1.66 5.58; C20 0.19 2.43 3.52; H21 1.11 2.98 3.31; Cl22 -3.45 -1.94 2.99; Al23 -5.61 -1.62 2.37; C24 -6.06 0.31 2.69; H25 -6.04 1.19 2.00; H26 -5.32 0.58 3.46; H27 -7.06 0.33 3.15; C28 -6.67 -2.89 3.45; H29 -6.34 -3.93 3.29; H30 -6.53 -2.66 4.52; H31 -7.74 -2.83 3.22; Sc(s) -0.53 2.01 -0.05; Al(s) -1.08 -0.82 0.01; Al(s) 1.66 0.14 0.07; Sc(s) -6.00 0.12 -0.02; Al(s) -6.56 -2.72 -0.03; Al(s) -3.78 -1.74 -0.01"}}, "notes": ["ScCp2Cl* is taken as it lands from the gas, with no full bond from its Sc to the slab. A form with one may be much lower, and may be the one in which it lands on another face.", "Al(CH3)2Cl* is taken as it lands from the gas, with no full bond from its Al to the slab. A form with one may be much lower, and may be the one in which it lands on another face.", "Whatever has over nine atoms other than H is in a wider cell than the rest. Each energy is taken against its own cell's clean slab."], "run_times": ["a search for a fragment's poses with the learned potential PET-MAD (134 atoms): 1,449 s on 16 vCPUs (Intel Xeon).", "a search for a step's saddles with the learned potential PET-MAD (143 atoms): 2,894 s on 16 vCPUs (Intel Xeon).", "rev-vdW-DF2 search for a saddle and its ends in our DFT code, with the learned potential PET-MAD choosing the steps, 2 runs (143 atoms): 1,159 to 2,607 s each on 16 vCPUs (AMD EPYC, Intel Xeon).", "rev-vdW-DF2 relaxation of a slab in our DFT code (112 atoms): 53 s on 16 vCPUs (AMD EPYC).", "rev-vdW-DF2 single point on a slab in our DFT code, with a search for lower electronic states, 3 runs (112 to 143 atoms): 47 to 726 s each on 16 vCPUs (AMD EPYC, Intel Xeon).", "r²SCAN+rVV10 single point on a slab in our DFT code, with a search for lower electronic states, 2 runs (112 to 143 atoms): 153 to 247 s each on 16 vCPUs (AMD EPYC, Intel Xeon).", "optB88-vdW single point on a slab in our DFT code, with a search for lower electronic states, 2 runs (112 to 143 atoms): 37 to 85 s each on 16 vCPUs (AMD EPYC, Intel Xeon).", "RPBE single point on a slab in our DFT code, with a search for lower electronic states, 2 runs (112 to 143 atoms): 37 to 40 s each on 16 vCPUs (AMD EPYC).", "searches for saddles and their ends with a learned potential, and not DFT (143 atoms): 28 s on one shared H100.", "rev-vdW-DF2 force constants of an adsorbate by finite differences in our DFT code, 6 runs (143 atoms): 635 to 2,684 s each on 16 vCPUs (AMD EPYC, Intel Xeon)."]}